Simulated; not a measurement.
{"formula": "SrAlAmO4", "space_group": "I4mm", "property": "Bader charges", "method": {"name": "r²SCAN, with Bader's analysis of the density", "program": "our DFT code", "known_error": "In our tests on over 100 crystals, our DFT code's and VASP's mean charges of an element differed by 0.01 e in the median, and by about 0.3 e at most, in perchlorates, where our DFT code's match a calculation with all the electrons."}, "notes": ["Sites are numbered by element in the order of the structure's list, and are given only where an element's atoms differ by 0.05 e or more.", "A Bader charge is not an oxidation state: in a salt it's usually smaller, and in an alloy it also counts how the atoms share the space.", "Our own script averages the atoms' charges, and gives any maximum of the density on a bond between two like atoms of a non-metal or metalloid to those atoms.", "The values leave out spin–orbit coupling.", "The remaining notes are on the crystal's structure and ground state.", "Nearly all the compounds of Am from which the hull is built are copies of like elements' compounds, so a missing competing phase is likelier than usual.", "A partly filled 5f shell has several states in r²SCAN, and a calculation can end in one that is up to 0.1 eV per atom above the lowest, with another gap and another ranking of the magnetic orders. In our tests against measurement, r²SCAN bound trivalent americium too weakly, by about 0.8 eV for each Am atom, and tetravalent by 0.4. So it can make americium divalent where it really isn't.", "The ground state's moments on americium are the spins alone, without the orbital moments that spin–orbit coupling brings. In trivalent americium, the usual kind, the orbital moment cancels the spin, so americium may really have no moment.", "r²SCAN puts the filled 5f levels of americium too high and the empty ones too low, so the real gap may be much wider than r²SCAN's, as it was by 1.5 to 2 eV in our tests of three dioxides.", "r²SCAN can choose the wrong magnetic order, or give one to a crystal that really has none."], "caution": "The crystal's structure or ground state is in some doubt; see the notes after the results.", "structure": {"cell": {"a": 3.73, "c": 12.337}, "sites": [["Sr", "2a", 0, 0, 0], ["Al", "2a", 0, 0, 0.3599], ["Am", "2a", 0, 0, 0.7148], ["O", "2a", 0, 0, 0.1969], ["O", "2a", 0, 0, 0.5224], ["O", "4b", 0, 0.5, 0.3511]], "relaxed_in": "r²SCAN", "starting_structure": "a guess, made by putting other elements into another crystal's structure, with its cell estimated from like compounds, by learned potentials and a fit to DFT's volumes"}, "values": {"mean_charges_e": {"Sr": 1.57, "Al": 2.59, "Am": 2.04, "O": -1.55}, "charges_of_unlike_sites_e": {"O1": -1.49, "O2": -1.53, "O3": -1.59}, "mean_basin_volumes_Å3": {"Sr": 15.0, "Al": 3.1, "Am": 17.3, "O": 12.6}}, "ground_state": {"method": "r²SCAN", "program": "our DFT code", "energy_above_hull_meV_per_atom": 18, "magnetic_order": "antiferromagnetic"}, "notes_on_the_results": {"notes": ["The remaining notes are on the crystal's structure and ground state.", "In its magnetic order, a distortion strains the crystal by up to 0.7%, which is averaged out in the structure that is given."]}, "run_times": {"this_property": ["Our DFT code, r²SCAN single point with Bader charges (14 atoms, 512 k-points, spin-polarised): 7.5 min on 16 vCPUs (Intel Xeon)."]}}